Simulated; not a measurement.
{"series": "Guests at the coincidence interface of Ru(0001) with Ti(0001)", "what_changes": "the guest", "about": "These values are gathered from the members' own records, and the series may have further members that aren't given here. A pair of members is compared in the methods that have both. The methods disagree on it if two put it in opposite orders, each by more than any stated margin, and it's otherwise too close to tell if one is within that margin. Signs are counted likewise. A percentage is null where the mean size is within the margin. Agreement between methods doesn't show that they're right.", "quantities": [{"quantity": "segregation energy, in eV: the guest's lowest form at the interface less its lowest in the bulk, so negative where it's bound", "methods_and_checks": [{"for": ["H", "B", "C", "N", "O", "F", "Al", "Si", "P", "S", "Cl", "Ti", "Ni", "Cu", "Zn", "Mo", "Ag", "Sn", "Ta", "W"], "about": "r²SCAN relaxations, from a learned potential's search, with the other methods as single points on those structures, scaled to their own lattices. They're at 0 K, with one guest in a small periodic cell. In our tests on 6 cases at interfaces, twice the area moved the lowest segregation energy by 0.04 eV on average (8% of the mean size, and at most 0.11 eV), and the change in the work of separation by 0.07 eV on average (8% of the mean size, and at most 0.18 eV). Harder searches on other potentials found a form over 0.05 eV lower, in the bulk or at the interface, in none of 20 random cases, and on the faces in 4 of 20. None of those tests had a compound wire or SiO2. Too few measurements could be compared to pass or fail our segregation energies at interfaces. Against the only one, a loosely measured enthalpy at Al's interface with Al₂O₃, r²SCAN bound the guest too weakly, by 57% of the measured size."}, {"for": ["Mn", "Co"], "about": "r²SCAN relaxations, from a learned potential's search, with the other methods as single points on those structures, scaled to their own lattices. They're at 0 K, with one guest in a small periodic cell. In our tests on 6 cases at interfaces, twice the area moved the lowest segregation energy by 0.04 eV on average (8% of the mean size, and at most 0.11 eV), and the change in the work of separation by 0.07 eV on average (8% of the mean size, and at most 0.18 eV). Harder searches on other potentials found a form over 0.05 eV lower, in the bulk or at the interface, in none of 20 random cases, and on the faces in 4 of 20. None of those tests had a compound wire or SiO2. Too few measurements could be compared to pass or fail our segregation energies at interfaces. Against the only one, a loosely measured enthalpy at Al's interface with Al₂O₃, r²SCAN bound the guest too weakly, by 57% of the measured size."}], "members": [{"member": "H", "note": "In its lowest form at the interface the guest has slipped into or just under the first layer of the Ti, and deeper places there may be lower still.", "r²SCAN": -1.08}, {"member": "B", "r²SCAN": -1.6, "PBEsol": -1.71, "RPBE": -1.41}, {"member": "C", "note": "A form at the interface that relaxed about 1.5 eV lower isn't counted, since in it the guest had moved into a grain.", "r²SCAN": -2.14, "RPBE": -1.88}, {"member": "N", "r²SCAN": -3.92, "PBEsol": -3.72, "RPBE": -3.58}, {"member": "O", "note": "Some forms at the interface were set aside, since their host stayed below the clean cell's energy without the guest. So that cell isn't its own lowest form. In its lowest form at the interface the guest has slipped into or just under the first layer of the Ti, and deeper places there may be lower still.", "r²SCAN": -6.03, "PBEsol": -6.01, "RPBE": -5.7}, {"member": "F", "note": "Some forms at the interface were set aside, since their host stayed below the clean cell's energy without the guest. So that cell isn't its own lowest form. A form at the interface that relaxed about 0.4 eV lower isn't counted, since in it the guest had moved into a grain.", "r²SCAN": -5.47, "PBEsol": -5.62, "RPBE": -5.09}, {"member": "Al"}, {"member": "Si", "note": "Some forms at the interface were set aside, since their host stayed below the clean cell's energy without the guest. So that cell isn't its own lowest form.", "r²SCAN": -0.66, "PBEsol": -0.64}, {"member": "P", "note": "Some forms at the interface were set aside, since their host stayed below the clean cell's energy without the guest. So that cell isn't its own lowest form.", "r²SCAN": -1.65, "PBEsol": -1.57, "RPBE": -1.54}, {"member": "S", "r²SCAN": -2.9, "PBEsol": -3.11, "RPBE": -2.66}, {"member": "Cl", "note": "Some forms at the interface were set aside, since their host stayed below the clean cell's energy without the guest. So that cell isn't its own lowest form. A form at the interface that relaxed about 3.1 eV lower isn't counted, since in it the guest had moved into a grain.", "r²SCAN": -1.86, "PBEsol": -1.81, "RPBE": -1.69}, {"member": "Ti", "r²SCAN": -0.26, "PBEsol": -0.27, "RPBE": -0.24}, {"member": "Mn", "PBEsol": -0.04, "RPBE": -0.11}, {"member": "Co", "r²SCAN": -0.53, "PBEsol": -0.56, "RPBE": -0.5}, {"member": "Ni", "r²SCAN": -0.64}, {"member": "Cu"}, {"member": "Zn"}, {"member": "Mo", "r²SCAN": -0.12, "PBEsol": -0.13, "RPBE": -0.1}, {"member": "Ag", "note": "Some forms at the interface were set aside, since their host stayed below the clean cell's energy without the guest. So that cell isn't its own lowest form."}, {"member": "Sn", "PBEsol": -0.69}, {"member": "Ta", "r²SCAN": -0.25, "PBEsol": -0.27, "RPBE": -0.22}, {"member": "W", "r²SCAN": -0.12, "RPBE": -0.11}]}, {"quantity": "change in the ideal work of separation, in eV for each guest, when the interface is parted into two free faces, with the guest on the face of the wire", "methods_and_checks": [{"for": ["H", "B", "C", "N", "O", "F", "Al", "Si", "P", "S", "Cl", "Ti", "Ni", "Cu", "Zn", "Mo", "Ag", "Sn", "Ta", "W"], "about": "r²SCAN relaxations, from a learned potential's search, with the other methods as single points on those structures, scaled to their own lattices. They're at 0 K, with one guest in a small periodic cell. In our tests on 6 cases at interfaces, twice the area moved the lowest segregation energy by 0.04 eV on average (8% of the mean size, and at most 0.11 eV), and the change in the work of separation by 0.07 eV on average (8% of the mean size, and at most 0.18 eV). Harder searches on other potentials found a form over 0.05 eV lower, in the bulk or at the interface, in none of 20 random cases, and on the faces in 4 of 20. None of those tests had a compound wire or SiO2. This sort missed its lab check, of the sign of a guest's effect on adhesion. With the guest in the lowest form that counted on either face, r²SCAN (in some cases r²SCAN+rVV10) had the right sign in 12 of 13 cases where it lowers a measured adhesion, and in 6 of 11 where it raises one (3 of 11 before we found values on oxides' faces unsound, and stopped counting them). With the guest kept on the wire's face those were 9 of 13 and 9 of 11. Most of the measurements are loose, and a bare face can be far more reactive than a real one."}, {"for": ["Mn", "Co"], "about": "r²SCAN relaxations, from a learned potential's search, with the other methods as single points on those structures, scaled to their own lattices. They're at 0 K, with one guest in a small periodic cell. In our tests on 6 cases at interfaces, twice the area moved the lowest segregation energy by 0.04 eV on average (8% of the mean size, and at most 0.11 eV), and the change in the work of separation by 0.07 eV on average (8% of the mean size, and at most 0.18 eV). Harder searches on other potentials found a form over 0.05 eV lower, in the bulk or at the interface, in none of 20 random cases, and on the faces in 4 of 20. None of those tests had a compound wire or SiO2. This sort missed its lab check, of the sign of a guest's effect on adhesion. With the guest in the lowest form that counted on either face, r²SCAN (in some cases r²SCAN+rVV10) had the right sign in 12 of 13 cases where it lowers a measured adhesion, and in 6 of 11 where it raises one (3 of 11 before we found values on oxides' faces unsound, and stopped counting them). With the guest kept on the wire's face those were 9 of 13 and 9 of 11. Most of the measurements are loose, and a bare face can be far more reactive than a real one."}], "members": [{"member": "H", "note": "In its lowest form at the interface the guest has slipped into or just under the first layer of the Ti, and deeper places there may be lower still. In r²SCAN, PBEsol and RPBE, on the faces, the cell without the guest is magnetic, and the guest can change its moments. The clean Ru parts more easily within itself, so this isn't where the joint would break, and its own atoms may also gain by staying on the other face.", "r²SCAN": 0.12, "PBEsol": 0.04, "RPBE": 0.06}, {"member": "B", "note": "In r²SCAN, PBEsol and RPBE, on the faces, the cell without the guest is magnetic, and the guest can change its moments. The clean Ru parts more easily within itself, so this isn't where the joint would break, and its own atoms may also gain by staying on the other face.", "r²SCAN": 0.34, "PBEsol": 0.52, "RPBE": 0.39}, {"member": "C", "note": "A form at the interface that relaxed about 1.5 eV lower isn't counted, since in it the guest had moved into a grain. In r²SCAN, PBEsol and RPBE, on the faces, the cell without the guest is magnetic, and the guest can change its moments. The clean Ru parts more easily within itself, so this isn't where the joint would break, and its own atoms may also gain by staying on the other face.", "PBEsol": 0.47, "RPBE": 0.28}, {"member": "N", "note": "In r²SCAN, PBEsol and RPBE, on the faces, the cell without the guest is magnetic, and the guest can change its moments. The clean Ru parts more easily within itself, so this isn't where the joint would break, and its own atoms may also gain by staying on the other face.", "r²SCAN": 0.77, "RPBE": 0.52}, {"member": "O", "note": "Some forms at the interface were set aside, since their host stayed below the clean cell's energy without the guest. So that cell isn't its own lowest form. In its lowest form at the interface the guest has slipped into or just under the first layer of the Ti, and deeper places there may be lower still. In r²SCAN, PBEsol and RPBE, on the faces, the cell without the guest is magnetic, and the guest can change its moments. The clean Ru parts more easily within itself, so this isn't where the joint would break, and its own atoms may also gain by staying on the other face.", "r²SCAN": 1.67, "PBEsol": 1.51, "RPBE": 1.41}, {"member": "F", "note": "Some forms at the interface were set aside, since their host stayed below the clean cell's energy without the guest. So that cell isn't its own lowest form. A form at the interface that relaxed about 0.4 eV lower isn't counted, since in it the guest had moved into a grain. In r²SCAN, PBEsol and RPBE, on the faces, the cell without the guest is magnetic, and the guest can change its moments. The clean Ru parts more easily within itself, so this isn't where the joint would break, and its own atoms may also gain by staying on the other face.", "r²SCAN": 0.4, "RPBE": 0.11}, {"member": "Al", "note": "In r²SCAN, PBEsol and RPBE, on the faces, the cell without the guest is magnetic, and the guest can change its moments. The clean Ru parts more easily within itself, so this isn't where the joint would break, and its own atoms may also gain by staying on the other face.", "r²SCAN": -0.73, "RPBE": -0.63}, {"member": "Si", "note": "Some forms at the interface were set aside, since their host stayed below the clean cell's energy without the guest. So that cell isn't its own lowest form. In r²SCAN, PBEsol and RPBE, on the faces, the cell without the guest is magnetic, and the guest can change its moments. The clean Ru parts more easily within itself, so this isn't where the joint would break, and its own atoms may also gain by staying on the other face.", "r²SCAN": -0.56, "PBEsol": -0.59, "RPBE": -0.48}, {"member": "P", "note": "Some forms at the interface were set aside, since their host stayed below the clean cell's energy without the guest. So that cell isn't its own lowest form. In r²SCAN, PBEsol and RPBE, on the faces, the cell without the guest is magnetic, and the guest can change its moments. The clean Ru parts more easily within itself, so this isn't where the joint would break, and its own atoms may also gain by staying on the other face.", "r²SCAN": -1.06, "PBEsol": -0.88, "RPBE": -1.0}, {"member": "S", "note": "In r²SCAN, PBEsol and RPBE, on the faces, the cell without the guest is magnetic, and the guest can change its moments. The clean Ru parts more easily within itself, so this isn't where the joint would break, and its own atoms may also gain by staying on the other face.", "r²SCAN": -1.94, "PBEsol": -1.5, "RPBE": -1.92}, {"member": "Cl", "note": "Some forms at the interface were set aside, since their host stayed below the clean cell's energy without the guest. So that cell isn't its own lowest form. A form at the interface that relaxed about 3.1 eV lower isn't counted, since in it the guest had moved into a grain. In r²SCAN, PBEsol and RPBE, on the faces, the cell without the guest is magnetic, and the guest can change its moments. The clean Ru parts more easily within itself, so this isn't where the joint would break, and its own atoms may also gain by staying on the other face.", "r²SCAN": -4.54, "PBEsol": -4.35, "RPBE": -4.39}, {"member": "Ti", "note": "In r²SCAN, PBEsol and RPBE, on the faces, the cell without the guest is magnetic, and the guest can change its moments. The clean Ru parts more easily within itself, so this isn't where the joint would break, and its own atoms may also gain by staying on the other face.", "r²SCAN": -0.38, "PBEsol": -0.31, "RPBE": -0.33}, {"member": "Mn", "r²SCAN": -0.53, "RPBE": -0.27}, {"member": "Co", "r²SCAN": 0.09, "PBEsol": 0.38, "RPBE": 0.25}, {"member": "Ni", "note": "In r²SCAN, PBEsol and RPBE, on the faces, the cell without the guest is magnetic, and the guest can change its moments. The clean Ru parts more easily within itself, so this isn't where the joint would break, and its own atoms may also gain by staying on the other face.", "PBEsol": 0.15, "RPBE": 0.1}, {"member": "Cu", "note": "In r²SCAN, PBEsol and RPBE, on the faces, the cell without the guest is magnetic, and the guest can change its moments. The clean Ru parts more easily within itself, so this isn't where the joint would break, and its own atoms may also gain by staying on the other face.", "r²SCAN": -0.29, "PBEsol": -0.3, "RPBE": -0.34}, {"member": "Zn", "note": "In r²SCAN, PBEsol and RPBE, on the faces, the cell without the guest is magnetic, and the guest can change its moments. The clean Ru parts more easily within itself, so this isn't where the joint would break, and its own atoms may also gain by staying on the other face.", "r²SCAN": -0.72, "PBEsol": -0.74, "RPBE": -0.74}, {"member": "Mo", "note": "In r²SCAN, PBEsol and RPBE, on the faces, the cell without the guest is magnetic, and the guest can change its moments. The clean Ru parts more easily within itself, so this isn't where the joint would break, and its own atoms may also gain by staying on the other face.", "r²SCAN": -0.33, "PBEsol": -0.27, "RPBE": -0.3}, {"member": "Ag", "note": "Some forms at the interface were set aside, since their host stayed below the clean cell's energy without the guest. So that cell isn't its own lowest form. In r²SCAN, PBEsol and RPBE, on the faces, the cell without the guest is magnetic, and the guest can change its moments. The clean Ru parts more easily within itself, so this isn't where the joint would break, and its own atoms may also gain by staying on the other face.", "r²SCAN": -1.14, "PBEsol": -0.98, "RPBE": -1.36}, {"member": "Sn", "note": "In r²SCAN, PBEsol and RPBE, on the faces, the cell without the guest is magnetic, and the guest can change its moments. The clean Ru parts more easily within itself, so this isn't where the joint would break, and its own atoms may also gain by staying on the other face.", "r²SCAN": -1.89, "PBEsol": -1.87, "RPBE": -1.79}, {"member": "Ta", "note": "In r²SCAN, PBEsol and RPBE, on the faces, the cell without the guest is magnetic, and the guest can change its moments. The clean Ru parts more easily within itself, so this isn't where the joint would break, and its own atoms may also gain by staying on the other face.", "PBEsol": -0.23, "RPBE": -0.28}, {"member": "W", "note": "In r²SCAN, PBEsol and RPBE, on the faces, the cell without the guest is magnetic, and the guest can change its moments. The clean Ru parts more easily within itself, so this isn't where the joint would break, and its own atoms may also gain by staying on the other face.", "PBEsol": -0.28, "RPBE": -0.31}]}, {"quantity": "change in the ideal work of separation, in eV for each guest, when the interface is parted into two free faces, with the guest on the face of the other material", "methods_and_checks": [{"for": ["H", "B", "C", "N", "O", "F", "Al", "Si", "P", "S", "Cl", "Ti", "Ni", "Cu", "Zn", "Mo", "Ag", "Sn", "Ta", "W"], "about": "r²SCAN relaxations, from a learned potential's search, with the other methods as single points on those structures, scaled to their own lattices. They're at 0 K, with one guest in a small periodic cell. In our tests on 6 cases at interfaces, twice the area moved the lowest segregation energy by 0.04 eV on average (8% of the mean size, and at most 0.11 eV), and the change in the work of separation by 0.07 eV on average (8% of the mean size, and at most 0.18 eV). Harder searches on other potentials found a form over 0.05 eV lower, in the bulk or at the interface, in none of 20 random cases, and on the faces in 4 of 20. None of those tests had a compound wire or SiO2. This sort missed its lab check, of the sign of a guest's effect on adhesion. With the guest in the lowest form that counted on either face, r²SCAN (in some cases r²SCAN+rVV10) had the right sign in 12 of 13 cases where it lowers a measured adhesion, and in 6 of 11 where it raises one (3 of 11 before we found values on oxides' faces unsound, and stopped counting them). With the guest kept on the wire's face those were 9 of 13 and 9 of 11. Most of the measurements are loose, and a bare face can be far more reactive than a real one."}, {"for": ["Mn", "Co"], "about": "r²SCAN relaxations, from a learned potential's search, with the other methods as single points on those structures, scaled to their own lattices. They're at 0 K, with one guest in a small periodic cell. In our tests on 6 cases at interfaces, twice the area moved the lowest segregation energy by 0.04 eV on average (8% of the mean size, and at most 0.11 eV), and the change in the work of separation by 0.07 eV on average (8% of the mean size, and at most 0.18 eV). Harder searches on other potentials found a form over 0.05 eV lower, in the bulk or at the interface, in none of 20 random cases, and on the faces in 4 of 20. None of those tests had a compound wire or SiO2. This sort missed its lab check, of the sign of a guest's effect on adhesion. With the guest in the lowest form that counted on either face, r²SCAN (in some cases r²SCAN+rVV10) had the right sign in 12 of 13 cases where it lowers a measured adhesion, and in 6 of 11 where it raises one (3 of 11 before we found values on oxides' faces unsound, and stopped counting them). With the guest kept on the wire's face those were 9 of 13 and 9 of 11. Most of the measurements are loose, and a bare face can be far more reactive than a real one."}], "members": [{"member": "H", "note": "In its lowest form at the interface the guest has slipped into or just under the first layer of the Ti, and deeper places there may be lower still. In r²SCAN, PBEsol and RPBE, on the faces, the cell without the guest is magnetic, and the guest can change its moments. The clean Ru parts more easily within itself, so this isn't where the joint would break, and its own atoms may also gain by staying on the other face.", "r²SCAN": -0.38, "RPBE": -0.43}, {"member": "B", "note": "In r²SCAN, PBEsol and RPBE, on the faces, the cell without the guest is magnetic, and the guest can change its moments. The clean Ru parts more easily within itself, so this isn't where the joint would break, and its own atoms may also gain by staying on the other face.", "r²SCAN": 0.18, "PBEsol": 0.33, "RPBE": 0.29}, {"member": "C", "note": "A form at the interface that relaxed about 1.5 eV lower isn't counted, since in it the guest had moved into a grain. In r²SCAN, PBEsol and RPBE, on the faces, the cell without the guest is magnetic, and the guest can change its moments. The clean Ru parts more easily within itself, so this isn't where the joint would break, and its own atoms may also gain by staying on the other face.", "RPBE": -0.3}, {"member": "N", "note": "In r²SCAN, PBEsol and RPBE, on the faces, the cell without the guest is magnetic, and the guest can change its moments. The clean Ru parts more easily within itself, so this isn't where the joint would break, and its own atoms may also gain by staying on the other face.", "PBEsol": -1.22, "RPBE": -1.23}, {"member": "O", "note": "Some forms at the interface were set aside, since their host stayed below the clean cell's energy without the guest. So that cell isn't its own lowest form. In its lowest form at the interface the guest has slipped into or just under the first layer of the Ti, and deeper places there may be lower still. In r²SCAN, PBEsol and RPBE, on the faces, the cell without the guest is magnetic, and the guest can change its moments. The clean Ru parts more easily within itself, so this isn't where the joint would break, and its own atoms may also gain by staying on the other face.", "r²SCAN": -1.3, "PBEsol": -1.44, "RPBE": -1.51}, {"member": "F", "note": "Some forms at the interface were set aside, since their host stayed below the clean cell's energy without the guest. So that cell isn't its own lowest form. A form at the interface that relaxed about 0.4 eV lower isn't counted, since in it the guest had moved into a grain. In r²SCAN, PBEsol and RPBE, on the faces, the cell without the guest is magnetic, and the guest can change its moments. The clean Ru parts more easily within itself, so this isn't where the joint would break, and its own atoms may also gain by staying on the other face.", "r²SCAN": -2.08, "PBEsol": -2.2, "RPBE": -2.28}, {"member": "Al", "note": "In r²SCAN, PBEsol and RPBE, on the faces, the cell without the guest is magnetic, and the guest can change its moments. The clean Ru parts more easily within itself, so this isn't where the joint would break, and its own atoms may also gain by staying on the other face."}, {"member": "Si", "note": "Some forms at the interface were set aside, since their host stayed below the clean cell's energy without the guest. So that cell isn't its own lowest form. In r²SCAN, PBEsol and RPBE, on the faces, the cell without the guest is magnetic, and the guest can change its moments. The clean Ru parts more easily within itself, so this isn't where the joint would break, and its own atoms may also gain by staying on the other face."}, {"member": "P", "note": "Some forms at the interface were set aside, since their host stayed below the clean cell's energy without the guest. So that cell isn't its own lowest form. In r²SCAN, PBEsol and RPBE, on the faces, the cell without the guest is magnetic, and the guest can change its moments. The clean Ru parts more easily within itself, so this isn't where the joint would break, and its own atoms may also gain by staying on the other face.", "r²SCAN": -0.91}, {"member": "S", "note": "In r²SCAN, PBEsol and RPBE, on the faces, the cell without the guest is magnetic, and the guest can change its moments. The clean Ru parts more easily within itself, so this isn't where the joint would break, and its own atoms may also gain by staying on the other face.", "r²SCAN": -2.79, "PBEsol": -2.2, "RPBE": -2.81}, {"member": "Cl", "note": "Some forms at the interface were set aside, since their host stayed below the clean cell's energy without the guest. So that cell isn't its own lowest form. A form at the interface that relaxed about 3.1 eV lower isn't counted, since in it the guest had moved into a grain. In r²SCAN, PBEsol and RPBE, on the faces, the cell without the guest is magnetic, and the guest can change its moments. The clean Ru parts more easily within itself, so this isn't where the joint would break, and its own atoms may also gain by staying on the other face.", "r²SCAN": -5.77, "PBEsol": -5.51, "RPBE": -5.65}, {"member": "Ti", "note": "In r²SCAN, PBEsol and RPBE, on the faces, the cell without the guest is magnetic, and the guest can change its moments. The clean Ru parts more easily within itself, so this isn't where the joint would break, and its own atoms may also gain by staying on the other face.", "r²SCAN": 2.15}, {"member": "Mn", "r²SCAN": 0.6}, {"member": "Co"}, {"member": "Ni", "note": "In r²SCAN, PBEsol and RPBE, on the faces, the cell without the guest is magnetic, and the guest can change its moments. The clean Ru parts more easily within itself, so this isn't where the joint would break, and its own atoms may also gain by staying on the other face.", "r²SCAN": 0.39}, {"member": "Cu", "note": "In r²SCAN, PBEsol and RPBE, on the faces, the cell without the guest is magnetic, and the guest can change its moments. The clean Ru parts more easily within itself, so this isn't where the joint would break, and its own atoms may also gain by staying on the other face."}, {"member": "Zn", "note": "In r²SCAN, PBEsol and RPBE, on the faces, the cell without the guest is magnetic, and the guest can change its moments. The clean Ru parts more easily within itself, so this isn't where the joint would break, and its own atoms may also gain by staying on the other face."}, {"member": "Mo", "note": "In r²SCAN, PBEsol and RPBE, on the faces, the cell without the guest is magnetic, and the guest can change its moments. The clean Ru parts more easily within itself, so this isn't where the joint would break, and its own atoms may also gain by staying on the other face.", "r²SCAN": 2.12}, {"member": "Ag", "note": "Some forms at the interface were set aside, since their host stayed below the clean cell's energy without the guest. So that cell isn't its own lowest form. In r²SCAN, PBEsol and RPBE, on the faces, the cell without the guest is magnetic, and the guest can change its moments. The clean Ru parts more easily within itself, so this isn't where the joint would break, and its own atoms may also gain by staying on the other face.", "r²SCAN": -1.25}, {"member": "Sn", "note": "In r²SCAN, PBEsol and RPBE, on the faces, the cell without the guest is magnetic, and the guest can change its moments. The clean Ru parts more easily within itself, so this isn't where the joint would break, and its own atoms may also gain by staying on the other face.", "r²SCAN": -1.01}, {"member": "Ta", "note": "In r²SCAN, PBEsol and RPBE, on the faces, the cell without the guest is magnetic, and the guest can change its moments. The clean Ru parts more easily within itself, so this isn't where the joint would break, and its own atoms may also gain by staying on the other face.", "r²SCAN": 3.19, "PBEsol": 3.04}, {"member": "W", "note": "In r²SCAN, PBEsol and RPBE, on the faces, the cell without the guest is magnetic, and the guest can change its moments. The clean Ru parts more easily within itself, so this isn't where the joint would break, and its own atoms may also gain by staying on the other face.", "r²SCAN": 3.03, "PBEsol": 2.75}]}]}